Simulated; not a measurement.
{"formula": "La6Ru2RhPt", "space_group": "R3", "property": "relaxed structure and formation energy", "method": {"name": "r²SCAN", "program": "our DFT code", "known_error": "On alloys and other crystals with few anions or none in our tests, it missed measured formation enthalpies by 0.05 eV per atom and volumes by 1.5% on average. Its competing phases and elements may have used any of our builds. Put on one zero, their energies agreed within 0.13 meV per atom in nine of ten, but about one magnetic run in fifty ended in another state."}, "notes": ["A learned potential took the relaxation's first steps, and DFT finished it. No distortion of lower symmetry was looked for, except any that an order of spins or orbitals brings, so the crystal may be unstable against one.", "The values with spin–orbit coupling rest on a further run, with no atom moved. All the others leave it out. In our tests on six compounds, our DFT code and VASP differed by 0.01 eV per atom on average in the coupling's effect on the formation energy.", "The hull is built from a list of measured and predicted phases of these elements, in the same method. Most of those were relaxed by a learned potential and then loosely by DFT, which in a few left the potential's cell as it was.", "In our tests the cohesive energies of 22 transition metals missed by 0.4 eV per atom on average, and a compound carries its elements' errors in proportion.", "The states at the Fermi level are averaged over about 0.1 eV.", "A label such as La1 counts that element's sites, in the structure's order.", "The formation energy is relative to double hcp La, hcp Ru, fcc Rh and fcc Pt.", "Our list of phases has no other structure of this formula, so none was compared."], "values": {"formation_energy_eV_per_atom": -0.548, "energy_above_hull_meV_per_atom": 60, "cohesive_energy_eV_per_atom": 5.28, "band_gap_eV": 0.0, "states_at_fermi_level_per_eV_per_atom": 0.51, "unenhanced_sommerfeld_coefficient_mJ_per_K2_per_mol_of_atoms": 1.21, "density_g_per_cm3": 7.51, "volume_Å3_per_atom": 29.5, "magnetic_order": "none", "formation_energy_with_spin_orbit_eV_per_atom": -0.536, "band_gap_with_spin_orbit_eV": 0.0, "states_at_fermi_level_with_spin_orbit_per_eV_per_atom": 0.52, "dimensions_of_bonding": 3, "is_polar": true, "nearest_neighbours_Å": {"La–Rh": 2.85, "La–Ru": 2.86, "La–Pt": 2.93}, "neighbours": {"La1": "2 Ru at 2.87 and 2.92 Å, 1 Pt at 2.93 Å, 1 Rh at 2.94 Å and 12 La at 4.02 to 4.21 Å", "La2": "1 Rh at 2.85 Å, 2 Ru at 2.86 and 2.91 Å, 1 Pt at 2.99 Å and 10 La at 4.02 to 4.14 Å", "Ru1": "6 La (3 at 2.86 and 3 at 2.92 Å) and 1 Rh at 3.16 Å", "Ru2": "6 La (3 at 2.87 and 3 at 2.91 Å) and 1 Pt at 3.17 Å", "Rh": "6 La (3 at 2.85 and 3 at 2.94 Å) and 1 Ru at 3.16 Å", "Pt": "6 La (3 at 2.93 and 3 at 2.99 Å) and 1 Ru at 3.17 Å"}, "lowest_mixture_of_other_formulas": [{"formula": "La2Ru", "space_group": "Pnma", "share_of_atoms": 0.6, "formation_energy_eV_per_atom": -0.319, "structure_is_from": "OQMD"}, {"formula": "LaRh", "space_group": "P6_3/mmc", "share_of_atoms": 0.2, "formation_energy_eV_per_atom": -0.812, "structure_is_from": "Alexandria"}, {"formula": "LaPt", "space_group": "Cmcm", "share_of_atoms": 0.2, "formation_energy_eV_per_atom": -1.273, "structure_is_from": "the Materials Project"}], "energy_above_that_mixture_meV_per_atom": 60}, "structure": {"cell": {"a": 7.206, "c": 19.683}, "sites": [["La", "9b", 0.0005, 0.3266, 0], ["La", "9b", 0.0121, 0.6763, 0.1685], ["Ru", "3a", 0, 0, 0.0877], ["Ru", "3a", 0, 0, 0.5892], ["Rh", "3a", 0, 0, 0.2485], ["Pt", "3a", 0, 0, 0.7502]], "relaxed_in": "r²SCAN", "before_relaxation": {"source": "a calculated one from the Alexandria database", "space_group": "R3", "cell": {"a": 7.214, "c": 19.721}, "sites": [["La", "9b", 0.0037, 0.3266, 0], ["La", "9b", 0.0115, 0.6721, 0.1683], ["Ru", "3a", 0, 0, 0.0876], ["Ru", "3a", 0, 0, 0.5887], ["Rh", "3a", 0, 0, 0.2481], ["Pt", "3a", 0, 0, 0.749]]}}, "notes_on_the_results": {"notes": ["No lower state came from starting with parallel spins."]}, "run_times": {"relaxation_and_ground_state": ["The learned potential PET-MAD, first guess at the structure, which DFT may not use (10 atoms): 11 s on 4 vCPUs (AMD EPYC).", "Our DFT code, r²SCAN single point, 4 runs (10 atoms): from 20 s (5×5×5 k-mesh, light settings) to 48 s (5×5×5 k-mesh, spin-polarised, light settings) on 4 vCPUs (AMD EPYC), summing to 2.7 min.", "Our DFT code, r²SCAN single point (10 atoms, 7×7×7 k-mesh): 18 s on 16 vCPUs (AMD EPYC).", "Our DFT code, r²SCAN relaxation (10 atoms, 162 k-points, 6 steps): 20 s on 16 vCPUs (AMD EPYC).", "Our DFT code, r²SCAN single point with band energies (10 atoms, 196 k-points, bands at 145 k-points): 29 s on 16 vCPUs (AMD EPYC).", "Our DFT code, r²SCAN single point with density of states (10 atoms, 4×4×4 k-mesh, 8×8×8 k-mesh for the density of states): 14 s on 16 vCPUs (AMD EPYC).", "Our DFT code, r²SCAN+SOC single point with density of states (10 atoms, 4×4×4 k-mesh, 8×8×8 k-mesh for the density of states): 52 s on 16 vCPUs (AMD EPYC).", "Together these used 47 vCPU-minutes."]}}